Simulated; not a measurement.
{"formula": "VCo2Zn", "space_group": "P4/mmm", "property": "magnetic ground state among collinear orders", "method": {"name": "r²SCAN", "program": "dft", "known_error": "On metals of V to Ni other than oxides and halides in our tests, it told rightly whether a magnet has a net moment or is an antiferromagnet in 82 of 96, made strong magnets' net moments 14% too large on average, and gave moments to 13 of 22 that have no magnetic order. Its competing phases and elements may have used any of our builds. Put on one zero, their energies agreed within 0.13 meV per atom in nine of ten, but about one magnetic run in fifty ended in another state."}, "notes": ["The moments are spins alone, and a site's is that within a sphere whose radius is about 0.4 of its atom's shortest bond.", "r²SCAN puts the magnetic metals Cr, Fe and Co too low in energy beside many of their compounds, so one that has been made can seem unstable, most of all where that element is among its competing phases.", "Plain r²SCAN's moments in the antiferromagnetic metals that we tested were about right where the measured ones are large, but 1 to 2 μB too high where those are about 2 μB or less. Plain r²SCAN also gives moments, small or large, to many metals that have no magnetic order."], "caution": "Some of these results are doubtful; see the notes after them.", "values": {"magnetic_order": "antiferromagnetic", "kind_of_order_is_decided_in_this_method": true, "net_moment_μB_per_formula_unit": 0.0, "site_moments_μB": {"Co": [1.3, -1.3]}, "list_of_orders": [{"order": "the ground state's order (spins opposed in none of the Co–Co pairs at 2.68 Å, half at 2.87 Å and none at 3.07 Å)", "energy_meV_per_magnetic_atom": -32}, {"order": "spins opposed in all of the Co–Co pairs at 2.68 Å, none at 2.87 Å and none at 3.07 Å", "energy_meV_per_magnetic_atom": -27}, {"order": "spins opposed in none of the Co–Co pairs at 2.68 Å, all at 2.87 Å and none at 3.07 Å", "energy_meV_per_magnetic_atom": -23}, {"order": "spins opposed in all of the Co–Co pairs at 2.68 Å, half at 2.87 Å and none at 3.07 Å", "energy_meV_per_magnetic_atom": -11.1}, {"order": "parallel spins on Co with V opposed", "energy_meV_per_magnetic_atom": 0}]}, "structure": {"cell": {"a": 2.862, "c": 5.765}, "sites": [["V", "1a", 0, 0, 0], ["Co", "2h", 0.5, 0.5, 0.237], ["Zn", "1b", 0, 0, 0.5]], "relaxed_in": "r²SCAN", "starting_structure": "a calculated one from the Open Quantum Materials Database"}, "ground_state": {"method": "r²SCAN", "program": "dft", "energy_above_hull_meV_per_atom": 42}, "notes_on_the_results": {"notes": ["By their coarse meshes of k-points, the list's energies can be several meV off.", "The crystal lies 42 meV per atom above another structure of this formula, one from the Materials Project in space group Fm-3m.", "Spins are parallel out to 2.73 Å, and opposed in half of the Co–Co pairs at 2.86 Å and in none at 3.03 Å. The spins form alternating (100) layers, 2.9 Å apart.", "This is the lowest state found from 13 collinear starts. The list's distances and energies, per Co, are from rougher runs with fewer k-points, on the structure relaxed from parallel spins. With the two compared states relaxed and with the full k-points, this state lies 43 meV per Co below the state whose large Co spins are parallel. The list leaves out further states, from −5.2 up.", "In its magnetic order, a distortion strains the crystal by up to 2.0%, which is averaged out in the structure that is given."]}}